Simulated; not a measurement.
{"formula": "Fe2Co3Ge", "space_group": "P-3m1", "property": "surface energy and work function", "of": {"face": "(0 1 -1 2)", "termination": "Fe2Co3Ge, with Fe2Co3Ge at 2.02 Å beneath it as cut"}, "method": {"name": "r²SCAN on a slab", "program": "dft", "known_error": "In our r²SCAN tests on four faces of Fe and Ni, work functions were 0.25 to 1.0 eV too low, and Fe's mean surface energy matched measurement; other magnets' are untested."}, "notes": ["The slab was started in the crystal's magnetic order, and no other was tried at the face.", "The surface stress is rough: in our test on one face of a metal, it went from 0.8 to 1.9 N/m with the mesh and the thickness.", "The moments are sizes, for each element's outermost atoms, however deep those lie. Each is within a sphere whose radius is about 0.4 of its atom's shortest bond, so a change in that bond at the face changes the value by that alone.", "The cut breaks 23.2 Fe–Co (2.45 to 2.50 Å), 17.4 Co–Co (2.83 to 2.89 Å), 11.6 Co–Ge (2.48 Å), 11.6 Fe–Ge (2.85 Å) and 5.8 Fe–Fe (2.86 Å) bonds per nm², for the two new faces together.", "The slab is bare and stoichiometric. A learned potential (PET-OMat) chose its cut and starting positions, from which r²SCAN relaxed it. A reconstruction may have been missed, and no other thickness was tried.", "The remaining notes are on the crystal's structure and ground state.", "r²SCAN puts the magnetic metals Cr, Fe and Co too low in energy beside many of their compounds, so one that has been made can seem unstable, most of all where that element is among its competing phases.", "r²SCAN can give a metal moments that are too large, or that the real one lacks, and can choose the wrong order."], "structure": {"cell": {"a": 4.026, "c": 4.959}, "sites": [["Fe", "2d", "1/3", "2/3", 0.1686], ["Co", "1a", 0, 0, 0], ["Co", "2d", "1/3", "2/3", 0.673], ["Ge", "1b", 0, 0, 0.5]], "relaxed_in": "r²SCAN", "starting_structure": "a calculated one from the Alexandria database", "slab": {"atoms": 36, "thickness_A": 12.1, "surface_cell": {"a": 4.03, "b": 8.56, "gamma": 90.0}}}, "values": {"surface_energy_J_per_m2": 2.19, "work_function_eV": 4.79, "tensile_surface_stress_averaged_over_directions_N_per_m": 3.1, "outer_atoms_move_out_from_slab_middle_A": {"Fe": -0.04, "Co": -0.1, "Ge": 0.11}, "moment_within_spheres_of_topmost_atoms_μB": {"Fe": 3.16, "Co": 1.74}, "their_moment_within_spheres_in_the_crystal_μB": {"Fe": 3.14, "Co": 1.72}}, "ground_state": {"method": "r²SCAN", "program": "dft", "energy_above_hull_meV_per_atom": 5, "magnetic_order": "ferromagnetic"}, "run_times": {"this_property": ["The learned potential PET-OMat, first guess at the structure, which DFT may not use (6 atoms): 9 s on 4 vCPUs (AMD EPYC).", "The learned potential PET-OMat, screening and relaxations of candidate slabs, 3 runs (at most 96 atoms): from 21 s (1 face) to 2.3 min (14 faces) on 16 vCPUs (AMD EPYC), summing to 3.5 min.", "r²SCAN relaxation in a fixed cell, 5 runs (spin-polarised, cell with vacuum, 5 steps): from 22 s (18 atoms, 81 k-points) to 2.4 min (36 atoms, 40 k-points) on 16 vCPUs (AMD EPYC), summing to 6.7 min.", "r²SCAN single point, 10 runs (spin-polarised): from 17 s (6 atoms, 14×14×14 k-mesh) to 5.7 min (36 atoms, 77 k-points, cell with vacuum) on 16 vCPUs, summing to 20 min.", "Together these used 8.0 vCPU-hours.", "These runs were for 5 cuts of its faces together."]}}